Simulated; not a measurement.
{"material": "amorphous SiO₂/largely crystalline HfO₂ with an oxide layer of 50% Na and 50% Zr", "family": "dipole layers between amorphous silica and largely crystalline hafnia", "design": {"dopant": "Zr", "codopant": "Na", "share": 50}, "added_cations_1e14_per_cm2": {"Na": 3.63, "Zr": 3.63}, "method": "Learned potentials made this structure. NEP89 quenched the two films, and PET-MAD relaxed them, and then, with every mass set to 25 u, melted the middle of the stack at 5000 K, held it at 3200 K for 4.5 ps, cooled it to 1400 K in 9 ps and then to 100 K, and relaxed it. r²SCAN at 500 eV (PAW, Γ point, dipole correction) then relaxed it for up to 12 steps, towards 0.12 eV/Å. Atoms tagged 0 stayed where the potentials put them, and those tagged 2 moved as one body. The undoped stacks' and crystalline oxides' values were calculated beforehand in the DFT code, with the same PAW files. A threshold shift is the vacuum step of a blank, which is the same stack with a layer of HfO₂, less this stack's.", "check_against_measurements": "This method missed its check: for six elements, differences between mean shifts were 0.32 V off, where 0.25 was allowed and predicting no change gives 0.44. That supports a large change's direction, and not its size. The other quantities are unchecked. No measured shift was compared for Na. No measured shift was compared for Zr.", "limits": "There is no silicon channel, gate metal or fixed charge, and the layer was put at the interface by hand. The potentials have no explicit long-range electrostatics. PET-MAD's energies favour large dipoles more than r²SCAN's do, so it probably exaggerates differences between layers. The slab's free faces can set its gap. The melt's height is fixed by an assumed volume for each oxide, which the added thickness mostly repeats.", "note": "This is one small glass. Its step scatters from glass to glass by 0.6 to 1.2 V, depending on the layer, so only the mean of many is a prediction. A state's shares are as the DFT code divides it among the atoms, and another division would give other shares.", "zero_of_the_shifts": "The blank only adds HfO₂ to HfO₂, which should shift nothing, yet its vacuum step lies 0.26 ± 0.05 V from that of the stack with no layer, for an unknown cause. So the zero of these shifts is unsure by about that much, and those from the blank were mostly more negative than the measured ones.", "threshold_shift_of_all_cells_V": {"mean": -0.966, "standard_error": 0.083, "cells": 127, "mean_from_the_stack_with_no_layer": -0.701}, "r2SCAN": {"vacuum_step_hafnia_less_silica_eV": -0.672, "slab_gap_eV": 4.146, "highest_filled_state_shares": {"Si": 0.0, "O": 0.95, "Hf": 0.02, "Na": 0.0, "Zr": 0.03}, "lowest_empty_state_shares": {"Si": 0.04, "O": 0.46, "Hf": 0.09, "Na": 0.05, "Zr": 0.35}, "threshold_shift_V": -0.701, "largest_force_left_eV_per_angstrom": 0.112, "dopants": {"Na": {"effective_coordination_number": 3.74, "oxygen_bond_angstrom": 2.384, "share_of_its_oxygens_on_Si": 0.6, "share_of_its_oxygens_on_Hf": 0.33}, "Zr": {"effective_coordination_number": 4.9, "oxygen_bond_angstrom": 2.082, "share_of_its_oxygens_on_Si": 0.32, "share_of_its_oxygens_on_Hf": 0.53}}, "Si_O_Si_bridges": 44, "oxygens_on_one_Si": 8, "O_O_bonds": 0}, "structure_from_the_learned_potentials": {"cell_angstrom": [10.5, 10.5, 29.0], "elements": "Si Si Si O Si O Si O O O O Si Si Si Si O O Si O Si Si O O Si O Si O O Si O O Si O Si O Si Si O Si Si Si O O O O O O O O Si O O O O Si O O O O O O O O O O O O O O O O O O Hf Hf O O O O O O O O O Hf O O O O O O O O Hf O O O Hf O Hf O O Hf O Hf Hf Hf O O O Hf O O Hf Hf O O Hf O O Hf Hf O O O Hf Hf O O Hf Hf O Hf O O O O Hf Hf O O Hf O O O O Na Zr Zr O O Na O O Na O Zr O Zr Na O O", "tags": "101111000111011101011101101001101000010001110000010101001001000001010111211112112111222122212111221211221122222222112222112121111211212112121221111111111111111111", "positions_angstrom": [[3.505, 6.373, 13.321], [4.583, 10.281, 6.355], [4.591, 6.147, 10.664], [0.423, 0.681, 11.452], [10.463, 9.109, 15.281], [8.559, 3.97, 10.262], [7.96, 3.932, 8.741], [3.571, 0.845, 5.597], [2.392, 4.998, 7.859], [2.069, 2.997, 13.809], [3.188, 6.377, 9.933], [9.243, 6.931, 12.147], [2.43, 1.911, 6.114], [1.481, 10.234, 10.621], [4.684, 3.018, 10.789], [2.756, 0.53, 9.942], [4.439, 0.126, 7.958], [2.11, 3.693, 12.347], [9.932, 1.533, 7.614], [9.577, 3.954, 11.537], [9.284, 1.004, 11.579], [4.493, 6.187, 14.554], [4.771, 2.489, 9.136], [1.417, 8.464, 12.935], [5.054, 4.614, 10.787], [3.667, 1.329, 8.76], [4.597, 6.863, 12.149], [2.744, 3.464, 5.686], [8.448, 7.494, 6.912], [9.856, 7.616, 15.11], [0.58, 9.206, 9.719], [3.612, 7.319, 6.642], [2.675, 5.202, 12.647], [7.721, 10.218, 6.174], [0.664, 5.128, 5.993], [2.115, 6.365, 8.691], [6.062, 6.389, 8.381], [9.204, 2.519, 12.245], [2.249, 4.91, 6.234], [8.604, 1.15, 8.467], [9.87, 1.815, 6.01], [3.095, 2.991, 11.258], [0.256, 7.474, 12.455], [9.099, 7.452, 10.619], [9.361, 3.34, 5.672], [0.924, 1.578, 5.545], [7.606, 2.42, 8.282], [9.434, 7.773, 8.19], [8.337, 8.736, 5.872], [10.238, 7.802, 9.538], [4.711, 6.505, 7.52], [2.2, 9.278, 11.753], [7.852, 10.403, 7.786], [8.464, 0.128, 12.626], [9.651, 4.77, 6.416], [9.295, 4.494, 7.988], [0.73, 6.525, 9.461], [6.132, 10.405, 5.828], [3.072, 6.178, 5.586], [9.224, 5.309, 12.346], [4.128, 8.732, 6.056], [7.008, 7.414, 7.606], [8.808, 6.131, 6.082], [6.715, 4.896, 8.37], [2.352, 7.602, 7.652], [0.838, 9.561, 13.946], [8.712, 0.802, 5.43], [2.526, 7.594, 13.726], [2.51, 1.845, 7.741], [8.814, 0.895, 10.038], [5.783, 6.902, 9.881], [0.705, 3.873, 11.504], [8.613, 1.671, 23.496], [3.05, 6.917, 19.441], [8.228, 10.41, 19.373], [2.163, 8.719, 19.788], [6.987, 10.193, 17.656], [8.583, 3.422, 21.542], [7.117, 1.6, 19.31], [1.618, 0.347, 18.641], [0.928, 8.657, 23.57], [9.452, 6.415, 17.703], [6.569, 3.442, 17.664], [4.382, 7.013, 17.87], [4.737, 5.159, 22.026], [8.616, 8.664, 23.506], [8.58, 10.411, 21.55], [4.559, 5.198, 19.891], [5.857, 3.413, 21.73], [3.367, 1.664, 23.508], [8.586, 6.922, 21.54], [1.449, 4.842, 16.358], [0.613, 6.916, 21.741], [3.235, 3.57, 19.406], [3.929, 4.214, 17.631], [9.738, 5.183, 19.917], [3.368, 8.655, 23.496], [7.327, 6.913, 23.122], [7.083, 8.343, 15.481], [9.993, 5.168, 22.027], [9.663, 10.371, 17.986], [1.642, 3.05, 18.327], [7.321, 3.417, 23.122], [3.334, 6.893, 21.548], [5.79, 8.624, 18.19], [3.387, 10.394, 19.431], [9.993, 8.662, 22.039], [3.327, 10.416, 21.551], [3.328, 3.404, 21.542], [3.366, 5.15, 23.502], [9.993, 1.665, 22.034], [0.926, 1.666, 23.564], [0.923, 5.165, 23.56], [7.324, 10.415, 23.13], [0.552, 5.077, 18.169], [7.164, 5.12, 19.571], [0.605, 3.415, 21.744], [2.078, 10.411, 23.14], [6.177, 8.66, 23.554], [0.606, 10.412, 21.756], [8.187, 3.322, 19.367], [5.638, 5.2, 18.128], [6.172, 5.164, 23.551], [9.764, 8.507, 19.845], [8.613, 5.172, 23.493], [8.3, 6.823, 16.053], [0.18, 1.663, 17.942], [5.858, 9.249, 13.489], [1.446, 7.004, 18.149], [2.076, 6.907, 23.133], [8.384, 6.779, 19.439], [1.032, 9.058, 16.466], [4.736, 1.664, 22.032], [9.549, 3.429, 17.875], [6.174, 1.67, 23.555], [4.183, 1.746, 19.796], [7.243, 8.57, 19.61], [4.744, 8.659, 22.029], [0.68, 8.945, 18.445], [5.852, 10.414, 21.746], [9.658, 1.688, 19.878], [2.077, 3.411, 23.131], [5.859, 6.909, 21.731], [4.622, 8.676, 19.894], [6.939, 6.853, 17.699], [1.982, 5.164, 19.693], [4.689, 0.071, 12.08], [7.454, 10.196, 14.392], [6.228, 7.306, 13.877], [5.546, 2.177, 11.803], [0.955, 1.827, 16.107], [2.515, 6.975, 16.128], [6.7, 1.263, 15.326], [9.279, 10.193, 15.285], [0.379, 1.352, 14.023], [4.166, 2.054, 16.249], [5.848, 1.482, 17.181], [7.965, 7.506, 12.9], [2.438, 3.119, 15.989], [6.288, 3.133, 13.905], [4.505, 10.229, 17.784], [7.23, 5.718, 14.897]]}, "structure_after_r2SCAN": {"cell_angstrom": [10.5, 10.5, 29.0], "elements": "Si Si Si O Si O Si O O O O Si Si Si Si O O Si O Si Si O O Si O Si O O Si O O Si O Si O Si Si O Si Si Si O O O O O O O O Si O O O O Si O O O O O O O O O O O O O O O O O O Hf Hf O O O O O O O O O Hf O O O O O O O O Hf O O O Hf O Hf O O Hf O Hf Hf Hf O O O Hf O O Hf Hf O O Hf O O Hf Hf O O O Hf Hf O O Hf Hf O Hf O O O O Hf Hf O O Hf O O O O Na Zr Zr O O Na O O Na O Zr O Zr Na O O", "tags": "101111000111011101011101101001101000010001110000010101001001000001010111211112112111222122212111221211221122222222112222112121111211212112121221111111111111111111", "positions_angstrom": [[3.51, 6.348, 13.304], [4.583, 10.281, 6.355], [4.591, 6.135, 10.66], [0.434, 0.676, 11.438], [10.495, 9.092, 15.267], [8.558, 3.969, 10.257], [7.96, 3.932, 8.741], [3.571, 0.845, 5.597], [2.392, 4.998, 7.859], [2.084, 2.966, 13.778], [3.189, 6.378, 9.928], [9.248, 6.927, 12.137], [2.43, 1.911, 6.114], [1.485, 10.222, 10.611], [4.678, 3.008, 10.782], [2.75, 0.52, 9.925], [4.439, 0.126, 7.958], [2.109, 3.675, 12.331], [9.932, 1.533, 7.614], [9.584, 3.947, 11.526], [9.295, 0.992, 11.574], [4.491, 6.166, 14.543], [4.771, 2.489, 9.136], [1.429, 8.451, 12.912], [5.053, 4.603, 10.781], [3.667, 1.329, 8.76], [4.599, 6.846, 12.14], [2.744, 3.464, 5.686], [8.448, 7.494, 6.912], [9.866, 7.61, 15.074], [0.575, 9.202, 9.704], [3.612, 7.319, 6.642], [2.688, 5.179, 12.622], [7.721, 10.218, 6.174], [0.664, 5.128, 5.993], [2.115, 6.365, 8.691], [6.062, 6.389, 8.381], [9.203, 2.511, 12.226], [2.249, 4.91, 6.234], [8.604, 1.15, 8.467], [9.87, 1.815, 6.01], [3.089, 2.984, 11.228], [0.263, 7.471, 12.422], [9.087, 7.443, 10.608], [9.361, 3.34, 5.672], [0.924, 1.578, 5.545], [7.606, 2.42, 8.282], [9.434, 7.773, 8.19], [8.337, 8.736, 5.872], [10.233, 7.798, 9.541], [4.711, 6.505, 7.52], [2.21, 9.26, 11.726], [7.852, 10.403, 7.786], [8.492, 0.107, 12.622], [9.651, 4.77, 6.416], [9.295, 4.494, 7.988], [0.726, 6.521, 9.452], [6.132, 10.405, 5.828], [3.072, 6.178, 5.586], [9.241, 5.305, 12.331], [4.128, 8.732, 6.056], [7.008, 7.414, 7.606], [8.808, 6.131, 6.082], [6.715, 4.896, 8.37], [2.352, 7.602, 7.652], [0.861, 9.545, 13.926], [8.712, 0.802, 5.43], [2.532, 7.57, 13.696], [2.51, 1.845, 7.741], [8.819, 0.888, 10.031], [5.78, 6.896, 9.878], [0.708, 3.862, 11.486], [8.648, 1.632, 23.46], [3.101, 6.878, 19.408], [8.272, 10.375, 19.336], [2.214, 8.68, 19.755], [7.042, 10.157, 17.61], [8.618, 3.383, 21.506], [7.162, 1.564, 19.274], [1.668, 0.305, 18.607], [0.964, 8.618, 23.534], [9.511, 6.383, 17.666], [6.622, 3.403, 17.63], [4.435, 6.975, 17.828], [4.772, 5.12, 21.99], [8.652, 8.624, 23.47], [8.615, 10.372, 21.514], [4.61, 5.155, 19.85], [5.892, 3.374, 21.694], [3.402, 1.625, 23.472], [8.621, 6.882, 21.504], [1.5, 4.801, 16.341], [0.648, 6.877, 21.704], [3.294, 3.529, 19.373], [3.981, 4.169, 17.595], [9.782, 5.146, 19.88], [3.404, 8.616, 23.46], [7.362, 6.874, 23.086], [7.127, 8.295, 15.479], [10.028, 5.128, 21.991], [9.711, 10.329, 17.955], [1.694, 3.002, 18.306], [7.357, 3.378, 23.086], [3.369, 6.854, 21.512], [5.842, 8.59, 18.156], [3.432, 10.353, 19.399], [10.028, 8.623, 22.003], [3.363, 10.377, 21.515], [3.364, 3.365, 21.506], [3.402, 5.111, 23.466], [10.029, 1.626, 21.998], [0.961, 1.626, 23.528], [0.959, 5.126, 23.524], [7.36, 10.376, 23.094], [0.61, 5.034, 18.152], [7.211, 5.083, 19.532], [0.64, 3.376, 21.708], [2.113, 10.372, 23.103], [6.213, 8.621, 23.518], [0.642, 10.373, 21.72], [8.237, 3.283, 19.334], [5.693, 5.161, 18.092], [6.207, 5.125, 23.515], [9.807, 8.466, 19.81], [8.649, 5.132, 23.457], [8.342, 6.765, 16.03], [0.233, 1.622, 17.916], [5.876, 9.224, 13.519], [1.498, 6.965, 18.131], [2.112, 6.868, 23.097], [8.434, 6.74, 19.407], [1.076, 9.011, 16.438], [4.772, 1.625, 21.996], [9.599, 3.393, 17.843], [6.21, 1.631, 23.519], [4.228, 1.705, 19.755], [7.286, 8.532, 19.573], [4.78, 8.62, 21.993], [0.728, 8.903, 18.423], [5.887, 10.375, 21.709], [9.695, 1.653, 19.839], [2.112, 3.372, 23.095], [5.894, 6.87, 21.695], [4.668, 8.636, 19.852], [6.997, 6.817, 17.67], [2.039, 5.119, 19.657], [4.698, 0.053, 12.134], [7.487, 10.158, 14.41], [6.24, 7.278, 13.888], [5.544, 2.157, 11.78], [0.996, 1.784, 16.082], [2.554, 6.941, 16.106], [6.724, 1.237, 15.292], [9.319, 10.187, 15.274], [0.369, 1.341, 14.02], [4.201, 2.008, 16.227], [5.884, 1.445, 17.162], [7.973, 7.497, 12.899], [2.479, 3.07, 15.979], [6.382, 3.048, 13.826], [4.557, 10.19, 17.756], [7.245, 5.684, 14.875]]}, "run_times": ["melt and quench of 2 cells with the learned potential PET-MAD, 64 runs (162 atoms): 2,088 to 6,656 s each on 4 vCPUs (AMD EPYC, Intel Xeon).", "r²SCAN relaxation, 127 runs (162 atoms): 109 to 982 s each on 16 vCPUs (AMD EPYC, Intel Xeon).", "HSE06 single point, 4 runs (162 atoms): 477 to 1,001 s each on 16 vCPUs (AMD EPYC, Intel Xeon)."]}